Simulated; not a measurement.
{"formula": "C18H16BrNO4", "space_group": "P2_1", "property": "relaxed structure and formation energy", "method": {"name": "r²SCAN+rVV10", "program": "dft", "known_error": "On molecular and organic crystals with hydrogen in our tests, none with a Hubbard U, it put 14 formation energies 0.1 eV per atom below their measured enthalpies, and made volumes 5% too small, on average. Its competing phases and elements may have used any of our builds. Put on one zero, their energies agreed within 0.13 meV per atom in nine of ten, but about one magnetic run in fifty ended in another state."}, "notes": ["DFT took every step of the relaxation. No distortion of lower symmetry was looked for, except any that an order of spins or orbitals brings, so the crystal may be unstable against one.", "The hull is built from a list of measured and predicted phases of these elements, in the same method. Most of those were relaxed by a learned potential and then loosely by DFT, which in a few left the potential's cell as it was.", "The formation energy leaves out zero-point energy, which matters with so much hydrogen.", "The cohesive energy is relative to free atoms, and not to free molecules.", "An organic compound can lie far above the hull and still keep, since its bonds change only over high barriers.", "The groups are judged by their atoms' distances, and leave out bonds to metals.", "A label such as C1 counts that element's sites, in the structure's order.", "The formation energy is relative to graphite, H₂ molecules, O₂ molecules, N₂ molecules and solid Br₂.", "Our list of phases has no other structure of this formula, so none was compared.", "In a crystal of molecules, the gap in r²SCAN+rVV10 was typically 35 to 45% narrower than by G₀W₀ in our tests."], "values": {"formation_energy_eV_per_atom": -0.204, "energy_above_hull_meV_per_atom": 239, "cohesive_energy_eV_per_atom": 5.05, "band_gap_eV": 3.72, "gap_is_direct": true, "least_direct_gap_eV": 3.72, "density_g_per_cm3": 1.62, "volume_Å3_per_atom": 10.02, "magnetic_order": "none", "covalent_groups_of_non_metals_per_formula_unit": {"C18H16BrNO4": 1}, "dimensions_of_bonding": 0, "is_polar": true, "nearest_neighbours_Å": {"H–O": 0.98, "C–H": 1.08, "C–O": 1.21, "C–N": 1.36, "C–C": 1.38, "C–Br": 1.9}, "neighbours": {"C1": "2 O at 1.21 and 1.33 Å (125° apart) and 1 C at 1.50 Å", "C2": "2 H at 1.09 and 1.10 Å (108° apart) and 2 C at 1.50 and 1.53 Å (C–C–C 113°)", "C3": "3 H at 1.09 Å and 1 O at 1.44 Å", "C4": "1 O at 1.42 Å and 3 C (1 at 1.51, 1 at 1.53 and 1 at 1.54 Å)", "C5, C8, C9, C11, C12, C13, C15 and C18": "1 H at 1.08 to 1.09 Å and 2 C at 1.38 to 1.40 Å (C–C–C 119 to 121°)", "C6 and C17": "3 C at 1.38 to 1.51 Å", "C7": "1 O at 1.22 Å, 1 N at 1.36 Å (O–C–N 125°) and 1 C at 1.54 Å", "C10": "2 C at 1.39 and 1.40 Å and 1 N at 1.41 Å", "C14": "2 C at 1.39 and 1.40 Å (119° apart) and 1 Br at 1.90 Å", "C16": "2 H at 1.09 Å (107° apart), 1 N at 1.45 Å and 1 C at 1.51 Å (N–C–C 115°)", "H1, H3, H4, H5, H6, H7, H8, H9, H10, H11, H12, H13, H14, H15 and H16": "1 C at 1.08 to 1.10 Å", "H2": "1 O at 0.98 Å, facing 1 O at 1.73 Å (O–H···O 175°)", "O1": "1 H at 0.98 Å and 1 C at 1.42 Å", "O2": "2 C at 1.33 and 1.44 Å (118° apart)", "O3 and O4": "1 C at 1.21 to 1.22 Å", "N": "3 C (1 at 1.36, 1 at 1.41 and 1 at 1.45 Å)", "Br": "1 C at 1.90 Å"}, "lowest_mixture_of_other_formulas": [{"formula": "C", "share_of_atoms": 0.425}, {"formula": "H2O", "space_group": "R-3", "share_of_atoms": 0.3, "formation_energy_eV_per_atom": -1.067, "structure_is_from": "the Materials Project"}, {"formula": "NH4Br", "space_group": "P-43m", "share_of_atoms": 0.15, "formation_energy_eV_per_atom": -0.6, "structure_is_from": "the Materials Project"}, {"formula": "CH4", "space_group": "I-43m", "share_of_atoms": 0.125, "formation_energy_eV_per_atom": -0.258, "structure_is_from": "the Materials Project"}], "energy_above_that_mixture_meV_per_atom": 239}, "structure": {"cell": {"a": 9.387, "b": 8.176, "c": 10.478, "beta": 94.74}, "sites": [["C", "2a", 0.0119, -0.0255, 0.2913], ["C", "2a", 0.0276, 0.5248, 0.8448], ["C", "2a", 0.0563, 0.5, 0.4958], ["C", "2a", 0.1008, 0.0753, 0.0842], ["C", "2a", 0.1527, 0.362, 0.1843], ["C", "2a", 0.1924, 0.2077, 0.1485], ["C", "2a", 0.2098, 0.9367, 0.0736], ["C", "2a", 0.259, 0.47, 0.2328], ["C", "2a", 0.2583, 0.1662, 0.6916], ["C", "2a", 0.3351, 0.155, 0.1607], ["C", "2a", 0.3176, 0.1681, 0.5739], ["C", "2a", 0.3294, 0.2413, 0.7972], ["C", "2a", 0.4002, 0.4189, 0.2474], ["C", "2a", 0.4396, 0.2612, 0.2129], ["C", "2a", 0.4484, 0.2451, 0.5639], ["C", "2a", 0.4689, 0.8976, 0.0942], ["C", "2a", 0.4601, 0.3192, 0.7871], ["C", "2a", 0.4803, 0.8204, 0.3301], ["H", "2a", 0.0488, -0.0532, 0.5282], ["H", "2a", 0.0295, 0.6877, 0.0417], ["H", "2a", 0.042, 0.4005, 0.1709], ["H", "2a", 0.079, 0.4201, 0.8949], ["H", "2a", 0.1396, 0.4113, 0.4799], ["H", "2a", 0.1041, 0.6252, 0.8491], ["H", "2a", 0.0717, 0.6109, 0.4413], ["H", "2a", 0.1572, 0.1059, 0.7026], ["H", "2a", 0.2324, 0.5938, 0.2592], ["H", "2a", 0.2634, 0.1086, 0.4909], ["H", "2a", 0.282, 0.2394, 0.8883], ["H", "2a", 0.3776, 0.8784, 0.339], ["H", "2a", 0.4321, 0.8028, 0.0256], ["H", "2a", 0.4825, 0.5008, 0.2873], ["H", "2a", 0.4547, 0.474, 0.9519], ["H", "2a", 0.4966, 0.2452, 0.4735], ["O", "2a", 0.0549, 0.1168, 0.9557], ["O", "2a", 0.072, 0.5471, 0.6289], ["O", "2a", 0.1077, 0.8796, 0.3238], ["O", "2a", 0.1842, 0.8001, 0.0301], ["N", "2a", 0.3426, 0.9938, 0.1133], ["Br", "2a", 0.3643, 0.7061, 0.7539]], "relaxed_in": "r²SCAN+rVV10", "before_relaxation": {"source": "a measured one from the Crystallography Open Database", "space_group": "P2_1", "cell": {"a": 9.562, "b": 8.337, "c": 10.682, "beta": 93.6}, "sites": [["C", "2a", 0.0059, 0, 0.2935], ["C", "2a", 0.0283, 0.5387, 0.8427], ["C", "2a", 0.0791, 0.5204, 0.5011], ["C", "2a", 0.1011, 0.0819, 0.0859], ["C", "2a", 0.1548, 0.3674, 0.1775], ["C", "2a", 0.1925, 0.2111, 0.1451], ["C", "2a", 0.2068, 0.9424, 0.0783], ["C", "2a", 0.2602, 0.4701, 0.2228], ["C", "2a", 0.2721, 0.1726, 0.6927], ["C", "2a", 0.3317, 0.1592, 0.159], ["C", "2a", 0.3332, 0.1731, 0.5768], ["C", "2a", 0.3401, 0.2465, 0.7971], ["C", "2a", 0.3987, 0.4185, 0.2391], ["C", "2a", 0.4358, 0.2622, 0.2079], ["C", "2a", 0.46, 0.2512, 0.5656], ["C", "2a", 0.4618, 0.8991, 0.0969], ["C", "2a", 0.4689, 0.3229, 0.7857], ["C", "2a", 0.4704, 0.824, 0.3295], ["H", "2a", 0.009, 0.059, 0.535], ["H", "2a", 0.0106, 0.6725, 0.0459], ["H", "2a", 0.062, 0.4012, 0.1688], ["H", "2a", 0.0745, 0.4469, 0.8828], ["H", "2a", 0.084, 0.4063, 0.4905], ["H", "2a", 0.0935, 0.6279, 0.8483], ["H", "2a", 0.1541, 0.5704, 0.4599], ["H", "2a", 0.186, 0.1228, 0.7002], ["H", "2a", 0.238, 0.5753, 0.2426], ["H", "2a", 0.2891, 0.1216, 0.5079], ["H", "2a", 0.2997, 0.2449, 0.8741], ["H", "2a", 0.3839, 0.8728, 0.337], ["H", "2a", 0.4356, 0.8146, 0.0375], ["H", "2a", 0.4673, 0.489, 0.2712], ["H", "2a", 0.4698, 0.4664, 0.9411], ["H", "2a", 0.4992, 0.2554, 0.4882], ["O", "2a", 0.0597, 0.116, 0.9575], ["O", "2a", 0.0916, 0.5595, 0.635], ["O", "2a", 0.1055, 0.923, 0.3332], ["O", "2a", 0.1786, 0.807, 0.0403], ["N", "2a", 0.3377, 0.9957, 0.1165], ["Br", "2a", 0.3724, 0.7045, 0.7607]]}}, "measured": ["The calculation began from the structure of COD 1507843 (Guang et al., Organic letters, 2012, doi:10.1021/ol301270w)."], "notes_on_the_results": {"notes": ["Its volume ends 6% smaller than in the measured structure from which it began. The calculation leaves out thermal and zero-point expansion.", "The strongest bonds, judged by their lengths, form separate C₁₈H₁₆O₄NBr groups, and the shortest contact between those is H–O at 1.73 Å. Between atoms other than H it is O–O at 2.71 Å.", "No moments survive from a start with parallel spins.", "The band gap is direct, at a point near k = (0.11, 0.42, −0.44). The valence bands are as high at the zone-boundary point k = (0.5, 0.5, −0.5), to within 0.01 eV. The conduction bands are as low at a point near k = (0.06, 0.38, −0.17), to within 0.01 eV. Here k is in the reciprocal axes of the conventional cell."]}, "run_times": {"relaxation_and_ground_state": ["The learned potential PET-MAD, first guess at the structure, which DFT may not use (80 atoms): 67 s on 4 vCPUs (AMD EPYC).", "r²SCAN+rVV10 single point, 2 runs (80 atoms, 12 k-points, spin-polarised): 17 to 22 s each on 16 vCPUs (AMD EPYC).", "r²SCAN+rVV10 relaxation, 5 runs (80 atoms): from 32 s (54 k-points, 2 steps) to 2.2 min (12 k-points, 20 steps) on 16 vCPUs, summing to 5.5 min.", "r²SCAN+rVV10 single point with band energies, 2 runs (80 atoms, 18 k-points): 45 s (bands at 37 k-points) and 60 s (bands at 59 k-points) on 16 vCPUs (AMD EPYC).", "Together these used 2.2 vCPU-hours."]}}